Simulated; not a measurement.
{"formula": "CaUMo4O16", "space_group": "P2/c", "property": "relaxed structure and formation energy", "method": {"name": "r²SCAN", "program": "dft", "known_error": "On compounds of Pa to Cm in our tests, with or without rVV10, it missed over 50 measured formation enthalpies by 0.07 to 0.08 eV per atom and 147 volumes by 2.2% on average. Its competing phases and elements may have used any of our builds. Put on one zero, their energies agreed within 0.13 meV per atom in nine of ten, but about one magnetic run in fifty ended in another state."}, "notes": ["A learned potential took the relaxation's first steps, and DFT finished it. No distortion of lower symmetry was looked for, except any that an order of spins or orbitals brings, so the crystal may be unstable against one.", "The values with spin–orbit coupling rest on a further run, with no atom moved. All the others leave it out. With Pa to Cm we haven't tested the coupling's effect on the formation energy against measurement, and it can differ much between functionals and between programs.", "The hull is built from a list of measured and predicted phases of these elements, in the same method. Most of those were relaxed by a learned potential and then loosely by DFT, which in a few left the potential's cell as it was.", "In our tests the cohesive energies of 22 transition metals missed by 0.4 eV per atom on average, and a compound carries its elements' errors in proportion.", "In our tests the cohesive energies of Th to Cm missed by up to 1 eV per atom.", "A label such as Mo1 counts that element's sites, in the structure's order.", "The formation energy is relative to fcc Ca, α-U, bcc Mo and O₂ molecules.", "Our list of phases has no other structure of this formula, so none was compared.", "Uranium has no stable isotope, so this crystal is radioactive.", "Where empty 5f levels set the gap, that in r²SCAN can be far narrower than a hybrid functional's, and we haven't tested it against measurement.", "With spin–orbit coupling a gap in r²SCAN is usually too narrow, so it needn't be nearer the real one than the gap without."], "caution": "Some of these results are doubtful; see the notes after them.", "structure": {"cell": {"a": 8.24, "b": 6.687, "c": 14.043, "beta": 125.47}, "sites": [["Ca", "2e", 0, 0.2005, 0.25], ["U", "2f", 0.5, 0.2015, 0.25], ["Mo", "4g", 0.1998, 0.3297, 0.9036], ["Mo", "4g", 0.2972, 0.3302, 0.5927], ["O", "2e", 0, 0.5655, 0.25], ["O", "2f", 0.5, 0.5603, 0.25], ["O", "4g", 0.0949, 0.3443, 0.5979], ["O", "4g", 0.136, 0.0816, 0.8754], ["O", "4g", 0.1866, 0.3515, 0.4376], ["O", "4g", 0.2836, 0.2007, 0.2523], ["O", "4g", 0.3132, 0.3507, 0.0661], ["O", "4g", 0.371, 0.0783, 0.6277], ["O", "4g", 0.4065, 0.3477, 0.9026]], "relaxed_in": "r²SCAN", "before_relaxation": {"source": "a measured one from the Crystallography Open Database", "space_group": "P2/c", "cell": {"a": 8.236, "b": 6.651, "c": 14.051, "beta": 125.44}, "sites": [["Ca", "2e", 0, 0.2039, 0.25], ["U", "2f", 0.5, 0.2041, 0.25], ["Mo", "4g", 0.1994, 0.3298, 0.9038], ["Mo", "4g", 0.297, 0.3313, 0.5928], ["O", "2e", 0, 0.572, 0.25], ["O", "2f", 0.5, 0.563, 0.25], ["O", "4g", 0.092, 0.344, 0.597], ["O", "4g", 0.138, 0.081, 0.875], ["O", "4g", 0.1882, 0.353, 0.4372], ["O", "4g", 0.289, 0.203, 0.254], ["O", "4g", 0.313, 0.349, 0.067], ["O", "4g", 0.37, 0.082, 0.628], ["O", "4g", 0.408, 0.349, 0.904]]}}, "values": {"formation_energy_eV_per_atom": -2.491, "energy_above_hull_meV_per_atom": 0, "cohesive_energy_eV_per_atom": 5.92, "band_gap_eV": 2.43, "density_g_per_cm3": 4.84, "volume_Å3_per_atom": 14.32, "magnetic_order": "none", "formation_energy_with_spin_orbit_eV_per_atom": -2.497, "band_gap_with_spin_orbit_eV": 2.16, "dimensions_of_bonding": 3, "is_polar": false, "nearest_neighbours_Å": {"Mo–O": 1.71, "U–O": 1.8, "Ca–O": 2.32}, "neighbours": {"Ca": "7 O (2 at 2.32, 4 at 2.37 and 1 at 2.44 Å) [CaO₇ pentagonal bipyramid]", "U": "7 O (2 at 1.80 and 5 at 2.33 to 2.40 Å, the nearest two 180° apart) [distorted UO₇ pentagonal bipyramid]", "Mo1": "6 O (4 at 1.72 to 1.93 and 2 at 2.20 to 2.42 Å) [MoO₆ octahedron, uneven bonds, angles 74 to 104°]", "Mo2": "6 O at 1.71 to 2.41 Å [MoO₆ octahedron, uneven bonds, angles 75 to 105°]", "O1": "2 Mo at 1.93 Å (137° apart) and 1 Ca at 2.44 Å", "O2": "2 Mo at 1.98 Å (137° apart) and 1 U at 2.40 Å", "O3 and O9": "2 Mo (1 at 1.71 to 1.72 and 1 at 2.41 to 2.42 Å) (173 to 174° apart)", "O4": "1 Mo at 1.72 Å and 1 Ca at 2.37 Å", "O5": "2 Mo at 1.81 and 2.20 Å and 1 Ca at 2.37 Å", "O6": "1 U at 1.80 Å and 1 Ca at 2.32 Å", "O7": "2 Mo at 1.90 and 2.18 Å and 1 U at 2.33 Å", "O8": "1 Mo at 1.76 Å and 1 U at 2.34 Å"}, "shortest_distances_of_other_pairs_Å": {"Mo–Mo": 3.22, "Ca–Mo": 3.62, "U–Mo": 3.63}, "lowest_mixture_of_other_formulas": [{"formula": "MoO3", "space_group": "P2_1/c", "share_of_atoms": 0.364, "formation_energy_eV_per_atom": -2.069, "structure_is_from": "the Materials Project"}, {"formula": "UMoO6", "space_group": "P2_1/c", "share_of_atoms": 0.364, "formation_energy_eV_per_atom": -2.682, "structure_is_from": "the Materials Project"}, {"formula": "CaMoO4", "space_group": "I4_1/a", "share_of_atoms": 0.273, "formation_energy_eV_per_atom": -2.755, "structure_is_from": "the Materials Project"}], "energy_above_that_mixture_meV_per_atom": -12}, "measured": ["Measured at an unlisted temperature: a = 8.236 Å, b = 6.651 Å, c = 14.051 Å and β = 125.44° (Marsh, Journal of Solid State Chemistry 73, 577, 1988; COD 1530355). The relaxed volume is 0.5% larger. In the measured cell, the relaxed fractional coordinates put every atom within 0.05 Å of its measured place.", "Measured: volume 14.25 Å³/atom (diffraction)."], "notes_on_the_results": {"notes": ["Through its 7 O, Ca shares edges with 2 Mo, and corners with 2 U and 4 Mo. Through its 7 O, U shares edges with 2 Mo, and corners with 2 Ca and 4 Mo. Through its 6 O, Mo1 shares edges with 1 Ca and 1 Mo, and corners with 1 Ca, 1 U and 3 Mo (Mo–O–Mo 137 to 174°). Through its 6 O, Mo2 shares edges with 1 U and 1 Mo, and corners with 1 Ca, 1 U and 3 Mo (Mo–O–Mo 137 to 174°).", "The MoO₃ in the mixture lies 28 meV per atom below a measured form, which is in space group Pnma (COD 9014987).", "The relaxed crystal is itself among the listed phases, one from the Materials Project, and the Materials Project or the COD lists a sample in its space group.", "No moments survive from a start with parallel spins.", "Whether the band gap is direct is left open, since the calculated cell is nearly 2 copies of a smaller one, whose bands it folds together.", "Its band edges weren't searched for again with spin–orbit coupling, so its gap with that may be too wide."]}, "run_times": {"relaxation_and_ground_state": ["The learned potential PET-OMat, first guess at the structure, which DFT may not use (44 atoms): 9 s on 4 vCPUs (Intel Xeon).", "r²SCAN single point, 2 runs (44 atoms): 17 s (18 k-points, spin-polarised) and 21 s (72 k-points) on 16 vCPUs (AMD EPYC).", "r²SCAN single point (44 atoms, 12 k-points): 22 s on 4 vCPUs (AMD EPYC).", "r²SCAN relaxation (44 atoms, 18 k-points, 8 steps): 86 s on 16 vCPUs (AMD EPYC).", "r²SCAN single point with band energies, 2 runs (44 atoms, 18 k-points): 25 s (bands at 22 k-points) and 37 s (bands at 66 k-points) on 16 vCPUs (AMD EPYC).", "r²SCAN+SOC single point with band energies (44 atoms, 12 k-points, bands at 12 k-points): 36 s on 16 vCPUs (AMD EPYC).", "Together these used 61 vCPU-minutes."]}}